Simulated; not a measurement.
{"formula": "Mg2Ni3Rh", "space_group": "R-3m", "property": "magnetic ground state among collinear orders", "method": {"name": "r²SCAN", "program": "dft", "known_error": "On metals of V to Ni other than oxides and halides in our tests, it told rightly whether a magnet has a net moment or is an antiferromagnet in 82 of 96, made strong magnets' net moments 14% too large on average, and gave moments to 13 of 22 that have no magnetic order. Its competing phases and elements may have used any of our builds. Put on one zero, their energies agreed within 0.13 meV per atom in nine of ten, but about one magnetic run in fifty ended in another state."}, "notes": ["The moments are spins alone, and a site's is that within a sphere whose radius is about 0.4 of its atom's shortest bond.", "The polarisation is averaged over about 0.1 eV.", "Moments that are too large can reverse the polarisation's sign, as they do in iron.", "In our tests r²SCAN made most magnetic metals' net moments too large, a few by over half. A weak moment can be several times too large, and even a large one may not be real."], "caution": "Some of these results are doubtful; see the notes after them.", "values": {"magnetic_order": "ferromagnetic", "kind_of_order_is_decided_in_this_method": false, "net_moment_μB_per_formula_unit": 0.39, "magnetisation_T": 0.056, "site_moments_μB": {"Ni": 0.13, "Rh": 0.05}, "spin_polarisation_at_fermi_level_percent": 5, "list_of_orders": [{"order": "parallel spins", "energy_meV_per_magnetic_atom": -1.1}, {"order": "no moments", "energy_meV_per_magnetic_atom": 0}]}, "structure": {"cell": {"a": 4.774, "c": 12.324}, "sites": [["Mg", "6c", 0, 0, 0.3762], ["Ni", "9d", 0.5, 0, 0.5], ["Rh", "3a", 0, 0, 0]], "relaxed_in": "r²SCAN", "starting_structure": "a calculated one from the Alexandria database"}, "ground_state": {"method": "r²SCAN", "program": "dft", "energy_above_hull_meV_per_atom": 29}, "notes_on_the_results": {"notes": ["By their coarse meshes of k-points, the list's energies can be several meV off.", "The crystal lies 29 meV per atom above another structure of this formula, one built by analogy with a form of Mg₂Ni₃Al, in space group P6_3/mmc.", "The magnetic order is undecided, since the lowest states are too close to rank with confidence. One of them has no moments, and the values are for another. DFT often gives a metal weak moments that the real one lacks, so this one's may not be real.", "This is the lowest state found from eight collinear starts. The list's distances and energies, per Ni, are from rougher runs with fewer k-points, on the structure relaxed from parallel spins. With the two compared states relaxed and with the full k-points, the best other state lies 0.5 meV per Ni higher."]}}